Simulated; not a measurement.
{"formula": "SrYAgSe3", "space_group": "Pnma", "property": "relaxed structure and formation energy", "method": {"name": "r²SCAN+rVV10", "program": "dft"}, "notes": ["A learned potential took the relaxation's first steps, and DFT finished it. No distortion of lower symmetry was looked for, except any that an order of spins or orbitals brings, so the crystal may be unstable against one.", "The hull is built from a list of measured and predicted phases of these elements, in the same method. Most of those were relaxed by a learned potential and then loosely by DFT, which in a few left the potential's cell as it was.", "In our tests the cohesive energies of 22 transition metals missed by 0.4 eV per atom on average, and a compound carries its elements' errors in proportion.", "A label such as Se1 counts that element's sites, in the structure's order.", "r²SCAN+rVV10 puts Cu's and Ag's filled d levels too high, so such a compound's gap is typically 0.6 to 1.1 eV too narrow, and can close."], "values": {"formation_energy_eV_per_atom": -1.754, "energy_above_hull_meV_per_atom": 9, "cohesive_energy_eV_per_atom": 4.68, "band_gap_eV": 1.72, "gap_is_direct": true, "least_direct_gap_eV": 1.72, "density_g_per_cm3": 5.7, "volume_Å3_per_atom": 25.29, "magnetic_order": "none", "dimensions_of_bonding": 3, "is_polar": false, "nearest_neighbours_Å": {"Ag–Se": 2.59, "Y–Se": 2.9, "Sr–Se": 3.08}, "neighbours": {"Ag": "4 Se (1 at 2.59, 1 at 2.60 and 2 at 2.63 Å) and 4 Y (2 at 3.38 and 2 at 3.41 Å) [AgSe₄ tetrahedron, angles 105 to 112°]", "Sr": "8 Se at 3.08 to 3.72 Å and 2 Ag at 3.64 Å", "Y": "6 Se at 2.90 to 2.93 Å and 4 Ag (2 at 3.38 and 2 at 3.41 Å) [YSe₆ octahedron, angles 84 to 96°]", "Se1": "1 Ag at 2.60 Å, 2 Y at 2.91 Å and 3 Sr (2 at 3.26 and 1 at 3.48 Å)", "Se2": "2 Ag at 2.63 Å (105° apart), 2 Y at 2.92 and 2.93 Å and 2 Sr at 3.08 Å", "Se3": "1 Ag at 2.59 Å, 2 Y at 2.90 Å and 3 Sr (2 at 3.27 and 1 at 3.72 Å)"}, "lowest_mixture_of_other_formulas": [{"formula": "SrY2Se4", "space_group": "Pnma", "share_of_atoms": 0.583, "formation_energy_eV_per_atom": -2.282, "structure_is_from": "the Materials Project"}, {"formula": "Ag2Se", "space_group": "P2_12_12_1", "share_of_atoms": 0.25, "formation_energy_eV_per_atom": -0.125, "structure_is_from": "the Materials Project"}, {"formula": "SrSe", "space_group": "Fm-3m", "share_of_atoms": 0.167, "formation_energy_eV_per_atom": -2.388, "structure_is_from": "the Materials Project"}], "energy_above_that_mixture_meV_per_atom": 6}, "structure": {"cell": {"a": 10.635, "b": 4.162, "c": 13.716}, "sites": [["Ag", "4c", 0.2454, 0.25, 0.2223], ["Sr", "4c", 0.2574, 0.25, 0.5048], ["Y", "4c", 0.006, 0.25, 0.7482], ["Se", "4c", 0.0489, 0.25, 0.1097], ["Se", "4c", 0.2552, 0.25, 0.8393], ["Se", "4c", 0.4391, 0.25, 0.1074]], "relaxed_in": "r²SCAN+rVV10", "before_relaxation": {"source": "a calculated one from the Open Quantum Materials Database", "space_group": "Pnma", "cell": {"a": 10.743, "b": 4.183, "c": 13.804}, "sites": [["Ag", "4c", 0.2405, 0.25, 0.2216], ["Sr", "4c", 0.2644, 0.25, 0.5055], ["Y", "4c", 0.0128, 0.25, 0.7468], ["Se", "4c", 0.0421, 0.25, 0.1104], ["Se", "4c", 0.2614, 0.25, 0.8402], ["Se", "4c", 0.4332, 0.25, 0.1058]]}}, "notes_on_the_results": {"notes": ["Through its 4 Se, Ag shares edges with 3 Sr and 4 Y, and corners with 2 Ag (Ag–Se–Ag 105°) and 4 Sr. Through its 8 Se, Sr shares faces with 2 Sr, edges with 3 Ag, 4 Sr and 6 Y, and corners with 4 Ag and 4 Y. Through its 6 Se, Y shares edges with 4 Ag, 6 Sr and 2 Y, and corners with 4 Sr and 2 Y (Y–Se–Y 131°).", "The formation energy is relative to fcc Ag, fcc Sr (ferromagnetic in r²SCAN+rVV10, unlike the real metal; the moments lower that metal by about 8 meV per Sr atom), hcp Y (ferromagnetic in r²SCAN+rVV10, unlike the real metal; the moments lower that metal by about 40 meV per Y atom) and trigonal Se.", "The crystal lies 9 meV per atom above another structure of this formula, one from Alexandria in space group P2_1/m. That structure has a formation energy of −1.763 eV per atom and 25.9 Å³ per atom, and is listed with 12 atoms in its primitive cell. On its own mesh of k-points, that structure's gap is 1.2 eV in r²SCAN+rVV10.", "No moments survive from a start with parallel spins.", "The band gap is direct, at Γ."], "on_the_method": {"known_error": "On compounds with a large volume per atom in our tests, it missed measured formation enthalpies by 0.06 eV per atom and volumes by 1.7% on average. Its competing phases and elements may have used any of our builds. Put on one zero, their energies agreed within 0.13 meV per atom in nine of ten, but about one magnetic run in fifty ended in another state."}}, "run_times": {"relaxation_and_ground_state": ["The learned potential PET-MAD, first guess at the structure, which DFT may not use (24 atoms): 12 s on 4 vCPUs (AMD EPYC).", "r²SCAN+rVV10 single point (24 atoms, 20 k-points, spin-polarised): 17 s on 16 vCPUs (Intel Xeon).", "r²SCAN+rVV10 relaxation, 3 runs (24 atoms): from 16 s (72 k-points, 2 steps) to 38 s (20 k-points, 6 steps) on 16 vCPUs (Intel Xeon), summing to 87 s.", "r²SCAN+rVV10 single point with band energies (24 atoms, 20 k-points, bands at 45 k-points): 42 s on 16 vCPUs (Intel Xeon).", "r²SCAN+rVV10 single point with band energies (24 atoms, 20 k-points, bands at 4 k-points): 35 s on 4 vCPUs (Intel Xeon).", "Together these used 42 vCPU-minutes."]}}